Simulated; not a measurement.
{"formula": "Fe2Te", "space_group": "P-3m1", "property": "magnetocrystalline anisotropy and orbital moments", "method": {"name": "r²SCAN with spin–orbit coupling, in the projected form, by second variation, summed by tetrahedra", "program": "dft", "known_error": "On 20 ferromagnetic metals in our tests, given their measured structures and orders, it had the measured easy direction for 16 and the anisotropy constant within a factor of two for 10, but another order can reverse its sign. r²SCAN has no unique form for spins that can tilt. On 60 random magnets with small cells, in the DFT code but with smearing, older PAW data and coarser k-meshes, the spin–orbit part in its multicollinear form, which we trust less, differed from the projected form's by a median of 21%, and had the other sign for 6. In the projected form, second variation came within 10% of self-consistent runs for 56 of the 58 of those that had both."}, "notes": ["These values belong to the calculated collinear order, which may well not be the real one, and another order would have others.", "The anisotropy field is 2K/M, the magnetic hardness is √(K/μ₀M²), and the bound on the energy product is for a coercivity as large as that field.", "The anisotropy is for 0 K, and includes the dipolar energy. We haven't tested the orbital moments against measurements.", "An element's sites are numbered as they come in the structure.", "The remaining notes are on the crystal's structure and ground state.", "r²SCAN+rVV10 can give a metal moments that are too large, or that the real one lacks, and can choose the wrong order.", "r²SCAN puts the magnetic metals Cr, Fe and Co too low in energy beside many of their compounds, so this crystal's energy above the hull may be too high."], "caution": "The crystal's structure or ground state is in some doubt; see the notes after the results.", "structure": {"cell": {"a": 4.186, "c": 7.518}, "sites": [["Fe", "2c", 0, 0, 0.1526], ["Fe", "2d", "1/3", "2/3", 0.0716], ["Te", "2d", "1/3", "2/3", 0.7066]], "relaxed_in": "r²SCAN+rVV10", "starting_structure": "a calculated one from the Alexandria database"}, "values": {"anisotropy_constant_MJ_per_m3": 6.2, "anisotropy_energy_meV_per_magnetic_atom": 1.1, "easy_axis": "c", "direction_is_clear_of_the_k_point_error": true, "anisotropy_field_T": 13, "magnetic_hardness_parameter": 2.36, "bound_on_the_energy_product_kJ_per_m3": 278, "spin_magnetisation_T": 1.18, "orbital_moments_μB": {"spins along c": {"Fe1": 0.07, "Fe2": 0.071, "Te": -0.021}, "spins along a": {"Fe1": 0.072, "Fe2": 0.058, "Te": -0.009}}}, "ground_state": {"method": "r²SCAN+rVV10", "program": "dft", "energy_above_hull_meV_per_atom": 67, "magnetic_order": "ferromagnetic", "kind_of_order_is_decided_in_this_method": false}, "notes_on_the_results": {"notes": ["Spin–orbit coupling is added to the collinear state by second variation. In r²SCAN the spin moments within atomic spheres are Fe1 2.78, Fe2 2.95, Te 0.04 μB.", "The easy axis is c. Spins at right angles to it, along a, cost 1.10 meV per magnetic atom more, so K = 6.20 MJ/m³, to within about 0.30 from the k-points and how they are summed.", "In meV per magnetic atom, the energy along a less that along c is made of +1.07 from spin–orbit coupling in second variation with smearing, +0.11 from removing the smearing and −0.07 from the dipolar fields between the atoms (without a sample's shape). Half the change in each element's spin–orbit energy is Fe +0.08, Te +0.81. That splits what two elements cause together equally between them, and would add up to the first part if second order were exact.", "Orbital moments are means over a site's atoms, projected on orthogonalised (Löwdin) atomic orbitals, in second variation, and positive where parallel to the atom's spin.", "The dipolar part is summed over the spin density of the run without spin–orbit coupling. It leaves out each atom's field on itself, taking an atom to be all the points that lie nearest to it.", "In its projected form, r²SCAN sees the spin density only along the direction that is being tested, so a tilt of the spins away from that direction has no exchange field.", "The finest k-mesh has 10,125 points. The directions' energies are summed on it by tetrahedra, which have no smearing but converge more slowly with the k-mesh. The density, the spin and orbital moments and the elements' shares have a Gaussian smearing of 0.1 eV. The PAW data and the cutoff, of 561 eV, are the defaults of the DFT code.", "The remaining notes are on the crystal's structure and ground state.", "The magnetic order is undecided, since the lowest states are too close to rank with confidence."]}, "run_times": {"this_property": ["r²SCAN single point (6 atoms, 375 k-points, spin-polarised): 18 s on 4 vCPUs (Intel Xeon).", "NumPy and SciPy, dipolar sum over the spin density: 4 s on 4 vCPUs (Intel Xeon).", "r²SCAN single point with force-theorem magnetic anisotropy, continued from the converged state, 2 runs (6 atoms, 375 k-points, spin-polarised): 2.1 min (3,000-point k-mesh for the non-self-consistent bands) and 3.8 min (10,125-point k-mesh for the non-self-consistent bands) on 4 vCPUs (Intel Xeon).", "Together these used 25 vCPU-minutes."]}}